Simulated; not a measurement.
{"what": "the N 1s and Si 2p XPS lines at a defect", "defect": "interstitial H", "place": "1.5 Å into the amorphous Si₃N₄ from interface 1, Si(001) under Si₃N₄", "stack": "Si₃N₄ on Si(001)", "series": ["XPS lines: interstitial H in a stack of Si₃N₄ on Si(001), by its depth at interface 1, Si(001) under Si₃N₄"], "model": "The clean cell has 253 atoms and is 11.5 × 11.5 Å in the plane. It repeats 19 Å of Si and 10 Å of amorphous Si₃N₄, with no vacuum. In the plane the Si has r²SCAN's lattice constant (a = 5.444 Å). The film is one small network of about 2.9 g/cm³, which stands in for the glass. 12% of its atoms are H, which its band edges and permittivity leave out. The channel's atoms with one, two and three bonds to N number 1, 6 and 2 at interface 1, and 2, 5 and 3 at interface 2. The cell has one twofold N atom and one fourfold N atom. The cell is one of 48 networks that were annealed by switching bonds under a model of springs, with 18 H atoms on chosen sorts of site. The learned potential PET-MAD relaxed the lowest, and r²SCAN chose among eight for a low energy, a clean gap, a small field in the channel and a usual density. The cell was aged until 47 anneals and pushes with PET-MAD proposed nothing that r²SCAN put 0.01 eV lower. r²SCAN then relaxed its atoms and its period. A real interface has many local structures, and this is only one.", "method": "XPS binding energies by ΔSCF in VASP 6.6.1, with plane waves to 420 eV and PAW potentials, in the screened hybrid HSE06, the meta-GGA r²SCAN and the GGA PBEsol, each self-consistent. A binding energy is the total energy with one core electron taken from one atom, less the ground state's, with the atoms held. The valence electrons relax about the hole. The hole is spherical and has no spin, and the other core electrons are frozen, so there are no multiplets, spin–orbit splittings, satellites or widths. The structures were relaxed beforehand in our DFT code's HSE06. The runs have the one k-point (¼, ¼, ¼). The electron leaves the cell, and the hole's periodic images are removed by this study's own solution of Komsa and Pasquarello's model, with the layers' calculated optical permittivities. That leaves a lone hole at its nearest interface, with the thick layer on each side going on for ever, and with any layer of under 8.5 Å between them as it is. No layer has free carriers. The defect has the lowest form that a search found near its site, from starts that were built by rule or proposed by learned potentials. It's named as it was built, and its bonds show what it became. Only a few of the added and near atoms have a hole. Most near ones were picked for a bond to an added atom or for the largest change of their potential in our DFT code, so they aren't typical. Each charge has the spin that a search for lower electronic states found in our DFT code, and keeps it with the hole. Of the charges that stayed at the defect, those given are up to three that HSE06 has lowest as the Fermi level crosses the gap of Si, with the one at its top, and the neutral one of a bare O vacancy. None under −4 was tried, and those over +4 only for some impurities and added protons. The defect's own images are removed by that model too, with static permittivities, and its cell is lined up with the clean stack at the far atoms. The PAW files are H, N and Si_GW. VASP's warning from BRMIX comes once, as a charged cell's run starts from neutral atoms' densities, and is harmless there. Where mixing didn't settle, a run went on by direct minimisation, and any error from FEXCP is that first try's.", "known_errors": "Against measurements, this study's HSE06 values (r²SCAN's at metals) were off on average by 0.32 eV (28.4%) in 55 shifts of atoms at interfaces or defects (with the right sign in 50 of the 51 of 0.3 eV or more), 0.33 eV (12.1%) in 16 shifts between layers (with the right sign in 16 of the 16 of 0.3 eV or more) and 0.42 eV (42% of a typical shift of 1 eV) in 38 lines counted from another element's or from a metal's Fermi level. Our marks are 25% with nine right signs in ten for each of the first two groups, and 0.5 eV for the third. By those, the first misses. Without GeO₂'s values, whose miss led us to change Ge's PAW file, the first group was 0.29 eV (26.6%) off, and the first misses. 49 more measured values have no calculated one. A measured peak's assignment to a bonding is itself often inferred, and some were measured on another shell, as Ga's and Ge's 3d. Of the shifts in the first two groups, Si's 36 were 0.20 eV (10.8%) off. As a test of the frozen core, HSE06's shifts between gas molecules were set against all-electron ΔSCF in PySCF: N 1s was, on average over 5 shifts, 0.07 eV (2%) off; Si 2p was, on average over 5 shifts, 0.26 eV (12%) too large. In r²SCAN, a cell of twice the area moved six shifts in three clean stacks by up to 0.04 eV (4% of a shift of 1 eV), and a 4 × 4 mesh of k-points by up to 0.01. A shift between two layers includes this model's interface dipole. Its error can only be judged from the band offsets, which have the functional's own error too. In our DFT code's HSE06 its barrier for holes from Si into amorphous Si₃N₄, as a mean over its interfaces, is 0.43 eV (23%) under the median of 5 laboratories' measurements. Over this study's defects the size checks average 0.02, 0.03 and 0.07 eV at charges 0, ±1 and ±2 (about 9, 3 and 6% of the initial-state changes), though far-reaching forms have none. At ±3 and ±4, where few have one, the correction for the defect's images averages 0.4 eV (25%). No higher charge has one, so those are the least sure. ", "notes": ["A hole and its periodic images can pull an empty level under the filled ones, and the lowest state then has electrons in that level, which sudden photoemission need not put there. Where that happened or was likely, or the run didn't settle, the value is instead that of the state which direct minimisation reaches from the ground state's orbitals, with no empty bands, of which VASP warns. That is so in PBEsol for Si191 in charge +1."], "conventions": "A shift is positive where the binding energy is higher, and counts from a layer's mean line in the clean stack: N 1s from that of the amorphous Si₃N₄ and Si 2p from that of the Si. A mean line is that of the layer's regular inner atoms, with their mean initial state and the mean screening of up to three of them. A shift's initial-state part is that of the core's Kohn–Sham level in the ground state, and its final-state part is the rest, which comes from how the hole is screened. Each binding energy is calculated as a difference from the same line in a gas, and put on an absolute scale by the measured N 1s at 405.56 eV in NH₃ (as given in Huang, J. Chem. Theory Comput., 20, 7990, 2024) and Si 2p at 107.3 eV in SiH₄ (as given in Ozaki, arXiv:1607.05544, 2016). A shift uses no measured value. The valence edge of Si is its bulk's, at the layer's middle in the clean stack, in each functional's own bands, and a crystal's includes spin–orbit coupling. Its distance from this cell's last filled level is our DFT code's, with r²SCAN's for PBEsol. A measurement from the Fermi level is higher by that level's height over the edge. An IAO charge is an atom's charge in our DFT code's intrinsic atomic orbitals, in HSE06, without the hole. Atoms keep their numbers in the clean stack. A depth counts from the plane that divides two layers, which an interface's own atoms can lie on either side of. Both interfaces are Si(001) under Si₃N₄. Added atoms follow the last. A change is an atom's binding energy with the defect, less its own in the clean stack. Places in Å count from the defect's centre, with z across the layers. A size check is what a cell of twice the area, relaxed again, would add to a line's initial-state part, going by the potential at that atom in our DFT code's HSE06. The values don't include it.", "mean_lines_of_the_clean_stack": [{"line": "Si 2p", "layer": "Si", "inner_atoms": 81, "of_which_a_hole_counts_in_the_mean": 1, "shift_eV": "the zero", "Si 2p binding energy from the valence edge of Si, eV": {"HSE06": 99.15, "r²SCAN": 99.3, "PBEsol": 99.61}, "standard_deviation_of_their_initial_state_shifts_in_PBEsol_eV": 0.13, "slope_of_the_layer's_initial_state_shifts_along_z_in_PBEsol_eV_per_nm": 0.06, "part of the line that is screening by the other layers, in the continuum model, eV": 0.02}, {"line": "Si 2p", "layer": "amorphous Si₃N₄", "inner_atoms": 23, "of_which_a_hole_counts_in_the_mean": 3, "shift_eV": {"HSE06": 2.58, "r²SCAN": 2.67, "PBEsol": 2.37}, "Si 2p binding energy from the valence edge of Si, eV": {"HSE06": 101.73, "r²SCAN": 101.97, "PBEsol": 101.98}, "standard_deviation_of_their_initial_state_shifts_in_PBEsol_eV": 0.36, "slope_of_the_layer's_initial_state_shifts_along_z_in_PBEsol_eV_per_nm": -0.1, "part of the line that is screening by the other layers, in the continuum model, eV": -0.12}, {"line": "N 1s", "layer": "amorphous Si₃N₄", "inner_atoms": 18, "of_which_a_hole_counts_in_the_mean": 3, "shift_eV": "the zero", "N 1s binding energy from the valence edge of Si, eV": {"HSE06": 397.28, "r²SCAN": 397.53, "PBEsol": 397.8}, "standard_deviation_of_their_initial_state_shifts_in_PBEsol_eV": 0.38, "slope_of_the_layer's_initial_state_shifts_along_z_in_PBEsol_eV_per_nm": -0.1, "part of the line that is screening by the other layers, in the continuum model, eV": -0.11}], "the_same_atoms_in_the_clean_stack": [{"atom": "N224", "place": "2.1 Å into the amorphous Si₃N₄ from interface 1", "bonds_angstrom": {"Si163": 1.696, "Si191": 1.725, "Si192": 1.73}, "bond_angles_degrees": [91, 110, 140], "iao_charge": -1.14, "N 1s shift, eV": {"HSE06": -0.53, "r²SCAN": -0.53, "PBEsol": -0.51}, "parts_of_PBEsol's_shift_eV": {"initial_state": -0.55, "final_state": 0.04}}, {"atom": "Si191", "place": "1.6 Å into the amorphous Si₃N₄ from interface 1", "bonds_angstrom": {"N224": 1.725, "N208": 1.734, "N242": 1.762, "N248": 1.77}, "iao_charge": 1.47, "Si 2p shift, eV": {"HSE06": 2.6, "r²SCAN": 2.68, "PBEsol": 2.36}, "parts_of_PBEsol's_shift_eV": {"initial_state": 1.22, "final_state": 1.14}}, {"atom": "N242", "place": "2.9 Å into the amorphous Si₃N₄ from interface 1", "bonds_angstrom": {"Si190": 1.751, "Si191": 1.762, "Si192": 1.776}, "bond_angles_degrees": [89, 110, 158], "iao_charge": -1.1, "N 1s shift, eV": {"HSE06": 0.01, "r²SCAN": -0.01, "PBEsol": 0.0}, "parts_of_PBEsol's_shift_eV": {"initial_state": 0.1, "final_state": -0.1}}], "with_the_defect": [{"charge": "+1", "net_spin_moment_mu_B": 0, "Fermi levels at which our DFT code's HSE06 has it lowest of the charges that stayed at the defect, in eV over the valence edge of Si where that layer comes nearest, in a gap of 1.13 eV": [0.0, 0.92], "place": "1.5 Å into the amorphous Si₃N₄ from interface 1", "new_bonds_angstrom": {"N224–H254": 1.02}, "atoms_with_a_hole": [{"atom": "N224", "which": "bonded to the added H", "place": "2.0 Å into the amorphous Si₃N₄ from interface 1", "bonds_angstrom": {"H254": 1.021, "Si163": 1.787, "Si191": 1.813, "Si192": 1.875}, "iao_charge": -0.95, "N 1s shift, eV": {"HSE06": 2.33, "r²SCAN": 2.3, "PBEsol": 2.11}, "parts_of_PBEsol's_shift_eV": {"initial_state": 1.89, "final_state": 0.22}, "change_eV": {"HSE06": 2.86, "r²SCAN": 2.82, "PBEsol": 2.62}, "parts_of_PBEsol's_change_eV": {"initial_state": 2.44, "final_state": 0.18}, "size_check_eV": 0.01}, {"atom": "Si191", "which": "2.4 Å from the defect's centre", "place": "1.6 Å into the amorphous Si₃N₄ from interface 1", "bonds_angstrom": {"N208": 1.707, "N248": 1.743, "N242": 1.751, "N224": 1.813}, "iao_charge": 1.47, "Si 2p shift, eV": {"HSE06": 3.56, "r²SCAN": 3.58, "PBEsol": 3.18}, "parts_of_PBEsol's_shift_eV": {"initial_state": 2.11, "final_state": 1.07}, "change_eV": {"HSE06": 0.96, "r²SCAN": 0.9, "PBEsol": 0.82}, "parts_of_PBEsol's_change_eV": {"initial_state": 0.9, "final_state": -0.08}, "size_check_eV": 0.02}, {"atom": "N242", "which": "2.9 Å from the defect's centre", "place": "2.9 Å into the amorphous Si₃N₄ from interface 1", "bonds_angstrom": {"Si191": 1.751, "Si192": 1.753, "Si190": 1.786}, "bond_angles_degrees": [94, 108, 156], "iao_charge": -1.09, "N 1s shift, eV": {"HSE06": 0.85, "r²SCAN": 0.81, "PBEsol": 0.75}, "parts_of_PBEsol's_shift_eV": {"initial_state": 0.87, "final_state": -0.12}, "change_eV": {"HSE06": 0.85, "r²SCAN": 0.82, "PBEsol": 0.75}, "parts_of_PBEsol's_change_eV": {"initial_state": 0.77, "final_state": -0.02}, "size_check_eV": 0.02}], "near_atoms_angstrom": {"H254": [0.0, 0.0, 0.0], "N224": [0.83, 0.35, 0.48], "Si192": [0.72, -0.58, 2.1], "Si163": [1.2, 2.02, -0.02], "Si191": [2.26, -0.69, 0.05], "N206": [-0.99, -0.76, 2.2], "N248": [2.09, -0.79, -1.68], "N230": [-1.09, 2.02, 1.65], "N242": [1.8, -1.75, 1.36], "N245": [-0.18, 2.77, -0.72], "N219": [-2.51, -0.69, -1.65], "Si181": [-1.73, 2.57, 0.12], "Si177": [-1.68, 0.77, 2.69], "Si114": [2.0, 0.88, -2.53], "N222": [2.48, 2.01, -1.22], "N143": [1.58, 2.69, 1.51], "Si186": [-3.39, -0.97, -0.1]}, "PBEsol's initial-state changes of the near atoms' lines, with no hole, eV": {"N224 1s": 2.44, "Si192 2p": 0.99, "Si163 2p": 0.84, "Si191 2p": 0.9, "N206 1s": 0.64, "N248 1s": 0.51, "N230 1s": 0.41, "N242 1s": 0.77, "N245 1s": 0.5, "N219 1s": 0.36, "Si181 2p": 0.35, "Si177 2p": 0.43, "Si114 2p": 0.39, "N222 1s": 0.49, "N143 1s": 0.6, "Si186 2p": 0.29}}, {"charge": "−1", "net_spin_moment_mu_B": 0, "Fermi levels at which our DFT code's HSE06 has it lowest of the charges that stayed at the defect, in eV over the valence edge of Si where that layer comes nearest, in a gap of 1.13 eV": [0.92, 1.13], "place": "1.1 Å into the amorphous Si₃N₄ from interface 1", "new_bonds_angstrom": {"Si191–H254": 1.5}, "atoms_with_a_hole": [{"atom": "N224", "which": "3.3 Å from the defect's centre", "place": "2.0 Å into the amorphous Si₃N₄ from interface 1", "bonds_angstrom": {"Si163": 1.69, "Si192": 1.714, "Si191": 1.849}, "bond_angles_degrees": [93, 114, 136], "iao_charge": -1.12, "N 1s shift, eV": {"HSE06": -1.51, "r²SCAN": -1.48, "PBEsol": -1.39}, "parts_of_PBEsol's_shift_eV": {"initial_state": -1.27, "final_state": -0.12}, "change_eV": {"HSE06": -0.98, "r²SCAN": -0.95, "PBEsol": -0.87}, "parts_of_PBEsol's_change_eV": {"initial_state": -0.72, "final_state": -0.15}, "size_check_eV": -0.02}, {"atom": "Si191", "which": "bonded to the added H", "place": "1.5 Å into the amorphous Si₃N₄ from interface 1", "bonds_angstrom": {"H254": 1.5, "N208": 1.783, "N242": 1.84, "N224": 1.849, "N248": 1.905}, "iao_charge": 1.27, "Si 2p shift, eV": {"HSE06": 1.38, "r²SCAN": 1.49, "PBEsol": 1.24}, "parts_of_PBEsol's_shift_eV": {"initial_state": 0.19, "final_state": 1.05}, "change_eV": {"HSE06": -1.23, "r²SCAN": -1.2, "PBEsol": -1.11}, "parts_of_PBEsol's_change_eV": {"initial_state": -1.03, "final_state": -0.08}, "size_check_eV": 0.0}, {"atom": "N242", "which": "2.4 Å from the defect's centre", "place": "3.0 Å into the amorphous Si₃N₄ from interface 1", "bonds_angstrom": {"Si190": 1.709, "Si192": 1.722, "Si191": 1.84}, "bond_angles_degrees": [93, 114, 148], "iao_charge": -1.13, "N 1s shift, eV": {"HSE06": -1.25, "r²SCAN": -1.23, "PBEsol": -1.13}, "parts_of_PBEsol's_shift_eV": {"initial_state": -1.0, "final_state": -0.13}, "change_eV": {"HSE06": -1.25, "r²SCAN": -1.22, "PBEsol": -1.13}, "parts_of_PBEsol's_change_eV": {"initial_state": -1.1, "final_state": -0.03}, "size_check_eV": -0.01}], "near_atoms_angstrom": {"H254": [0.0, 0.0, 0.0], "Si191": [-0.93, 1.1, 0.43], "H152": [-0.78, -1.76, -0.85], "N248": [-1.37, 1.28, -1.42], "N227": [1.28, -1.93, 0.4], "N242": [-1.51, 0.14, 1.88], "N208": [0.31, 2.3, 0.89], "Si158": [2.4, -0.81, -0.33], "N151": [-1.48, -1.75, -1.6], "Si113": [-1.52, -0.17, -2.39], "H134": [2.54, 1.24, 0.67], "N133": [3.16, 0.46, 0.48], "Si117": [2.15, 0.29, -2.44], "N224": [-2.33, 2.2, 0.92], "Si159": [0.85, -2.75, 1.87], "Si190": [-1.8, -1.38, 2.6], "N149": [-0.87, -2.74, 2.04]}, "PBEsol's initial-state changes of the near atoms' lines, with no hole, eV": {"Si191 2p": -1.03, "N248 1s": -1.0, "N227 1s": -0.5, "N242 1s": -1.1, "N208 1s": -0.84, "Si158 2p": -0.24, "N151 1s": -0.31, "Si113 2p": -0.46, "N133 1s": -0.24, "Si117 2p": -0.22, "N224 1s": -0.72, "Si159 2p": -0.31, "Si190 2p": -0.59, "N149 1s": -0.34}}], "agreement_of_the_functionals_on_the_changes": {"margin": 0.1, "all methods": {"on_each_atom's_sign": {"agree": 6, "disagree": 0}, "on_each_pair's_order": {"agree": 13, "disagree": 0, "too_close_to_tell": 2}}, "r²SCAN against HSE06": {"on_each_atom's_sign": {"agree": 6, "disagree": 0}, "on_each_pair's_order": {"agree": 13, "disagree": 0, "too_close_to_tell": 2}, "mean_difference": -0.00667, "mean_absolute_difference_as_percent_of_the_mean_size": 2.7, "mean_absolute_difference_in_changes_between_atoms_as_percent_of_their_mean_size": 2.5}, "PBEsol against HSE06": {"on_each_atom's_sign": {"agree": 6, "disagree": 0}, "on_each_pair's_order": {"agree": 13, "disagree": 0, "too_close_to_tell": 2}, "mean_difference": -0.0217, "mean_absolute_difference_as_percent_of_the_mean_size": 10.2, "mean_absolute_difference_in_changes_between_atoms_as_percent_of_their_mean_size": 9.6}}, "median minutes for one hole on 32 CPUs, with each functional starting from the last one's orbitals": {"PBEsol": 3.0, "r²SCAN": 4.1, "HSE06": 16.0}, "run_times": ["single points of the ground state in VASP, in PBEsol, then r²SCAN, then HSE06, 3 runs (253 to 254 atoms): 1,359 to 2,282 s each on 32 vCPUs (AMD EPYC).", "single points with a core hole in VASP, in PBEsol, then r²SCAN, then HSE06, 16 runs (253 to 254 atoms): 957 to 2,110 s each on 32 vCPUs (AMD EPYC, Intel Xeon).", "single points with a core hole and no empty bands in VASP, from PBEsol's ground state, in PBEsol (254 atoms): 200 s on 32 vCPUs (AMD EPYC)."]}